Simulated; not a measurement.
{"formula": "PbNb2F11", "space_group": "Ibam", "property": "relaxed structure and formation energy", "method": {"name": "r²SCAN", "program": "dft", "known_error": "On oxides and halides in our tests, it missed measured formation enthalpies by 0.07 eV per atom and volumes by 1% on average. Its competing phases and elements may have used any of our builds. Put on one zero, their energies agreed within 0.13 meV per atom in nine of ten, but about one magnetic run in fifty ended in another state."}, "notes": ["A learned potential took the relaxation's first steps, and DFT finished it. No distortion of lower symmetry was looked for, except any that an order of spins or orbitals brings, so the crystal may be unstable against one.", "The values with spin–orbit coupling rest on a further run, with no atom moved and the spins started along c. All the others leave it out. In our tests on four compounds of Pb, formation energies lay 0.12 eV per atom below measured enthalpies on average without the coupling, and 0.03 below with it.", "The hull is built from a list of measured and predicted phases of these elements, in the same method. Most of those were relaxed by a learned potential and then loosely by DFT, which in a few left the potential's cell as it was.", "In our tests the cohesive energies of 22 transition metals missed by 0.4 eV per atom on average, and a compound carries its elements' errors in proportion.", "Without spin–orbit coupling, which lowers free atoms of Tl, Pb, Bi and Po, the cohesive energy is too high.", "A label such as F1 counts that element's sites, in the structure's order.", "The formation energy is relative to fcc Pb, bcc Nb and F₂ molecules.", "Our list of phases has no other structure of this formula, so none was compared.", "Without a U, r²SCAN can turn an insulating oxide or halide with moments into a metal.", "r²SCAN can give a metal moments that are too large, or that the real one lacks, and can choose the wrong order."], "caution": "Some of these results are doubtful; see the notes after them.", "values": {"formation_energy_eV_per_atom": -3.151, "energy_above_hull_meV_per_atom": 35, "cohesive_energy_eV_per_atom": 4.96, "band_gap_eV": 0.0, "states_at_fermi_level_per_eV_per_atom": 0.1, "unenhanced_sommerfeld_coefficient_mJ_per_K2_per_mol_of_atoms": 0.24, "density_g_per_cm3": 4.54, "volume_Å3_per_atom": 15.71, "magnetic_order": "ferromagnetic", "kind_of_order_is_decided_in_this_method": false, "net_moment_μB_per_formula_unit": 1.0, "formation_energy_with_spin_orbit_eV_per_atom": -3.122, "band_gap_with_spin_orbit_eV": 0.0, "states_at_fermi_level_with_spin_orbit_per_eV_per_atom": 0.1, "dimensions_of_bonding": 3, "is_polar": false, "nearest_neighbours_Å": {"Nb–F": 1.94, "Pb–F": 2.52}, "neighbours": {"Pb": "8 F (4 at 2.52 and 4 at 2.53 Å) [PbF₈ square antiprism]", "Nb": "7 F (4 at 1.94, 1 at 2.06 and 2 at 2.08 Å)", "F1": "2 Nb at 2.06 Å (180° apart)", "F2": "2 Nb at 2.08 Å (161° apart)", "F3": "1 Nb at 1.94 Å and 1 Pb at 2.52 Å (Nb–F–Pb 164°)", "F4": "1 Nb at 1.94 Å and 1 Pb at 2.53 Å (Nb–F–Pb 159°)"}, "lowest_mixture_of_other_formulas": [{"formula": "PbNbF7", "space_group": "P2_1/m", "share_of_atoms": 0.643, "formation_energy_eV_per_atom": -3.151, "structure_is_by_analogy": true}, {"formula": "NbF5", "space_group": "C2/m", "share_of_atoms": 0.257, "formation_energy_eV_per_atom": -3.339, "structure_is_from": "the Materials Project"}, {"formula": "Nb2F5", "space_group": "Im-3m", "share_of_atoms": 0.1, "formation_energy_eV_per_atom": -3.022, "structure_is_from": "the Materials Project"}], "energy_above_that_mixture_meV_per_atom": 35}, "structure": {"cell": {"a": 7.693, "b": 10.041, "c": 11.391}, "sites": [["Pb", "4a", 0, 0, 0.25], ["Nb", "8j", 0.1308, 0.3206, 0], ["F", "4d", 0.5, 0, 0], ["F", "8j", 0.1347, 0.7175, 0], ["F", "16k", 0.0984, 0.1944, 0.1271], ["F", "16k", 0.2456, 0.0757, 0.3824]], "relaxed_in": "r²SCAN", "before_relaxation": {"source": "a calculated one from the Alexandria database", "space_group": "Ibam", "cell": {"a": 7.818, "b": 10.206, "c": 11.489}, "sites": [["Pb", "4a", 0, 0, 0.25], ["Nb", "8j", 0.1303, 0.3205, 0], ["F", "4d", 0.5, 0, 0], ["F", "8j", 0.1337, 0.7172, 0], ["F", "16k", 0.0996, 0.1932, 0.1277], ["F", "16k", 0.2463, 0.0768, 0.3807]]}}, "notes_on_the_results": {"notes": ["The states at the Fermi level are averaged over about 0.1 eV. Its bands overlap so little that this average may be what gives it most of them, so they and the Sommerfeld coefficient are only rough.", "Through its 8 F, Pb shares corners with 8 Nb. Through its 7 F, Nb shares corners with 4 Pb and 3 Nb.", "The magnetic order is undecided, since the lowest states are too close to rank with confidence.", "Any gap is under 0.05 eV, as the valence and conduction bands touch or nearly do.", "With spin–orbit coupling it has no gap, as the valence and conduction bands, of both spins together, touch. Without it there is none, as they touch."]}, "run_times": {"relaxation_and_ground_state": ["The learned potential PET-MAD, first guess at the structure, which DFT may not use (28 atoms): 15 s on 4 vCPUs (AMD EPYC).", "r²SCAN single point, 2 runs (28 atoms): 27 s (45 k-points, light settings) and 37 s (3×3×3 k-mesh, spin-polarised) on 4 vCPUs (Intel Xeon).", "r²SCAN single point, 10 runs (spin-polarised, light settings): from 7 s to 51 s (both of those: 56 atoms, 24 k-points) on 16 vCPUs, summing to 2.8 min.", "r²SCAN relaxation, 3 runs (spin-polarised): from 32 s (56 atoms, 128 k-points, 2 steps) to 74 s (28 atoms, 96 k-points, 8 steps) on 16 vCPUs, summing to 2.9 min.", "r²SCAN single point with band energies, 3 runs (28 atoms, 256 k-points, spin-polarised): from 65 s (bands at 34 k-points) to 2.8 min (bands at 8 k-points) on 16 vCPUs (Intel Xeon), summing to 5.0 min.", "r²SCAN single point with density of states (28 atoms, 45 k-points, 360-point k-mesh for the density of states, spin-polarised): 2.5 min on 16 vCPUs (Intel Xeon).", "r²SCAN+SOC single point with density of states (28 atoms, 45 k-points, 360-point k-mesh for the density of states): 7.4 min on 16 vCPUs (Intel Xeon).", "r²SCAN+SOC single point with band energies (28 atoms, 45 k-points, bands at 15 k-points): 24 s on 16 vCPUs (AMD EPYC).", "Together these used 5.7 vCPU-hours."]}}